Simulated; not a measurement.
{"series": "Ba on Ti's site in different crystals", "what_changes": "the host, in order of its band gap", "about": "These values are gathered from the members' own records, and the series may have further members that aren't given here. A pair of members is compared in the methods that have both. The methods disagree on it if two put it in opposite orders, each by more than any stated margin, and it's otherwise too close to tell if one is within that margin. Signs are counted likewise. A percentage is null where the mean size is within the margin. Agreement between methods doesn't show that they're right.", "quantities": [{"quantity": "the acceptor level, at which it turns negative, in eV above the valence-band top", "methods_and_checks": ["Each member is one guest atom in a supercell at one k-point, corrected for the cell's size, and usually by a larger cell in r²SCAN, which in narrow gaps has four. With VASP its structures were searched for in PBEsol and relaxed in r²SCAN, with rVV10 where that is named. The hybrids HSE06 and DD-RSH-CAM, in our DFT code, start mainly from those and from each other's, and r²SCAN's levels are set against HSE06's band edges, so the three aren't independent. Spin–orbit coupling is left out. Where an element has several sites, members may be on different ones. A value that isn't settled is left out, and the members' own records have further doubts. On 104 measured levels r²SCAN was 14% of the gap off on average, which passed our mark. It missed on 3d metals on a site and in Ge. On 105 measured levels HSE06 was 13% of the gap off on average, which passed our mark. It missed on 3d metals on a site, on interstitials and in Ge. On 98 measured levels DD-RSH-CAM was 16% of the gap off on average, which passed our mark. It missed on 3d metals on a site, on interstitials, in Ge, on single acceptors, on interstitial hydrogen and on 3d metals. The tests of the method as it's run here weren't blind: the calculation, and our rules for which values count, were refined after results on those cases had been seen, though nothing was fitted to them. In earlier blind tests against measurement, all three passed our mark on hydrogen and missed it on single donors, and r²SCAN passed it on 3d metals and missed it on single acceptors. A level in the gap is never negative, so the tally of signs says nothing here."], "members": [{"member": "PbTiO3 (P4mm)", "note": "It is (0/−2) in each method.", "r²SCAN": 0.52, "HSE06": 0.6, "DD-RSH-CAM": 0.87}, {"member": "TiO2 (P4_2/mnm)", "note": "It is (0/−2) in each method.", "r²SCAN": 1.17, "HSE06": 1.36, "DD-RSH-CAM": 1.69}, {"member": "SrTiO3 (Pm-3m)", "note": "It is (0/−2) in each method. The host is probably unstable at 0 K.", "r²SCAN": 1.48, "HSE06": 1.49, "DD-RSH-CAM": 2.05}, {"member": "TiO2 (I4_1/amd)", "note": "It is (0/−2) in each method.", "r²SCAN": 1.93, "HSE06": 2.13, "DD-RSH-CAM": 2.69}], "agreement": {"margin": 0.05, "all methods": {"on_each_member's_sign": {"agree": 4, "disagree": 0}, "on_each_pair's_order": {"agree": 6, "disagree": 0}}, "HSE06 against r²SCAN": {"on_each_member's_sign": {"agree": 4, "disagree": 0}, "on_each_pair's_order": {"agree": 6, "disagree": 0}, "mean_difference": 0.12, "mean_absolute_difference_as_percent_of_the_mean_size": 9.4, "mean_absolute_difference_in_changes_between_members_as_percent_of_their_mean_size": 15.0}, "DD-RSH-CAM against r²SCAN": {"on_each_member's_sign": {"agree": 4, "disagree": 0}, "on_each_pair's_order": {"agree": 6, "disagree": 0}, "mean_difference": 0.55, "mean_absolute_difference_as_percent_of_the_mean_size": 43.1, "mean_absolute_difference_in_changes_between_members_as_percent_of_their_mean_size": 28.2}}}, {"quantity": "formation energy from the elements at 0 K, with the Fermi level in mid-gap, in eV", "methods_and_checks": ["The guest comes from its element at 0 K, and any atom that it replaces returns to its own, so no compound limits their chemical potentials. The Fermi level is in the middle of HSE06's gap, and each method has its own lowest charge there. The elements have r²SCAN's structures and magnetic orders in each method, but for weak moments and moves worth under 0.05 eV, and any change that r²SCAN found in a larger supercell is added in each. Unless it's noted otherwise, the r²SCAN and rev-vdW-DF2 values are VASP's, shifted by our DFT code's difference from it on single points in r²SCAN. The HSE06 value comes from the same code and supercells as its levels, with no dispersion forces. The rev-vdW-DF2 value comes from single points in VASP on r²SCAN's structures and spins, at each charge within 0.5 eV of the lowest in r²SCAN. HSE06's and rev-vdW-DF2's formation energies haven't been checked against measurements."], "members": [{"member": "PbTiO3 (P4mm)", "note": "HSE06's value rests on elemental Ti, and a hybrid is poorly suited to a metal with partly filled d bands.", "r²SCAN": 4.74, "HSE06": 4.9, "rev-vdW-DF2": 4.33}, {"member": "TiO2 (P4_2/mnm)", "note": "HSE06's value rests on elemental Ti, and a hybrid is poorly suited to a metal with partly filled d bands.", "r²SCAN": 7.03, "HSE06": 7.1, "rev-vdW-DF2": 6.32}, {"member": "SrTiO3 (Pm-3m)", "note": "HSE06's value rests on elemental Ti, and a hybrid is poorly suited to a metal with partly filled d bands. The host is probably unstable at 0 K.", "r²SCAN": 9.28, "HSE06": 9.07, "rev-vdW-DF2": 8.51}, {"member": "TiO2 (I4_1/amd)", "note": "HSE06's value rests on elemental Ti, and a hybrid is poorly suited to a metal with partly filled d bands.", "r²SCAN": 7.96, "HSE06": 8.02, "rev-vdW-DF2": 7.26}], "agreement": {"margin": 0.1, "all methods": {"on_each_member's_sign": {"agree": 4, "disagree": 0}, "on_each_pair's_order": {"agree": 6, "disagree": 0}}, "HSE06 against r²SCAN": {"on_each_member's_sign": {"agree": 4, "disagree": 0}, "on_each_pair's_order": {"agree": 6, "disagree": 0}, "mean_difference": 0.02, "mean_absolute_difference_as_percent_of_the_mean_size": 1.7, "mean_absolute_difference_in_changes_between_members_as_percent_of_their_mean_size": 7.7}, "rev-vdW-DF2 against r²SCAN": {"on_each_member's_sign": {"agree": 4, "disagree": 0}, "on_each_pair's_order": {"agree": 6, "disagree": 0}, "mean_difference": -0.647, "mean_absolute_difference_as_percent_of_the_mean_size": 8.9, "mean_absolute_difference_in_changes_between_members_as_percent_of_their_mean_size": 7.5}}}]}